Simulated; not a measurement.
{"formula": "V2O3", "space_group": "P-1", "property": "dielectric response", "method": {"name": "r²SCAN+U (U = 1 eV on V) finite displacements for the vibrations and the Born charges, by forces and Berry phases, and HSE06 perturbation theory for the electronic permittivity, at 0 K, in its magnetic order", "program": "dft", "known_error": "In our tests of this method on magnetic insulators in which HSE06 gave a value, most of them with a U, the electronic permittivity was typically 5% from the measured one (12 crystals, whose mean errors reached 10%), and the static one typically 7% (15, many measured at room temperature, whose mean errors reached 21%)."}, "notes": ["Perturbation theory here doesn't take r²SCAN with spin, so the electronic permittivity is HSE06's, on the same structure.", "The indices and the reflectance, at normal incidence, hold well below the gap and above the vibrations, and the polarisability is by Clausius and Mossotti's relation. A single permittivity is a mean over directions, and the single index and the reflectance follow from the mean electronic permittivity. The principal indices are listed lowest first, and the birefringence is their spread.", "Tensors have x along a and y in the plane of a and b, and a Born tensor is that of the atom at its site's listed position, with a row for each direction of the field. An element's sites are numbered in the structure's order.", "The listed frequencies are harmonic, at Γ and transverse, with each degenerate set given once. Stability away from Γ wasn't calculated.", "The remaining notes are on the crystal's structure and ground state.", "In our tests on oxides, the gap in r²SCAN with a U missed measured ones by 0.5 eV on average, and was about as often too wide as too narrow.", "r²SCAN+U can choose the wrong magnetic order, or give one to a crystal that really has none.", "With a U, an order of the d orbitals can distort a crystal far more than it really does."], "caution": "Some of these results are doubtful; see the notes after them.", "structure": {"cell": {"a": 2.959, "b": 5.776, "c": 6.533, "alpha": 105.51, "beta": 91.7, "gamma": 103.98}, "sites": [["V", "2i", 0.1267, 0.28, 0.3242], ["V", "2i", 0.3516, 0.6992, 0.1725], ["O", "2i", 0.1562, 0.3152, 0.0345], ["O", "2i", 0.221, 0.4163, 0.641], ["O", "2i", 0.4702, 0.951, 0.7099]], "relaxed_in": "r²SCAN+U (U = 1 eV on V)", "starting_structure": "a calculated one from the Open Quantum Materials Database"}, "values": {"static_permittivity": 15.1, "electronic_permittivity": 5.52, "ionic_permittivity": 9.57, "refractive_index": 2.35, "principal_refractive_indices": [2.262, 2.378, 2.404], "birefringence": 0.141, "reflectance_below_the_gap": 0.162, "electronic_polarisability_Å3_per_formula_unit": 7.45, "static_permittivity_tensor": [[18.5, 2.2, 1.3], [2.2, 14.6, 0.2], [1.3, 0.2, 12.2]], "electronic_permittivity_tensor": [[5.67, 0.04, 0.17], [0.04, 5.69, 0.09], [0.17, 0.09, 5.18]], "born_charges_e": [{"site": "V1", "mean": 3.74, "tensor": [[4.29, 0.09, 0], [0.68, 3.15, -0.03], [-0.04, 0.07, 3.78]]}, {"site": "V2", "mean": 3.55, "tensor": [[3.26, 0.29, 0.33], [-0.11, 4.34, 0.57], [0.46, 0.06, 3.06]]}, {"site": "O1", "mean": -2.36, "tensor": [[-2.23, -0.02, -0.1], [0.03, -1.95, 0.07], [-0.26, 0.31, -2.9]]}, {"site": "O2", "mean": -2.4, "tensor": [[-2.37, 0.17, -0.13], [-0.03, -2.16, 0.32], [-0.05, 0.12, -2.68]]}, {"site": "O3", "mean": -2.53, "tensor": [[-2.95, -0.53, -0.1], [-0.57, -3.39, -0.93], [-0.12, -0.56, -1.26]]}], "infrared_active_frequencies_cm-1": [160, 248, 297, 344, 360, 385, 419, 452, 486, 509, 671, 680], "permittivity_that_each_adds": [0.93, 0.55, 0.1, 0.79, 0.59, 2.0, 1.45, 0.68, 0.48, 1.41, 0.45, 0.13], "other_optical_frequencies_cm-1": [126, 163, 208, 214, 262, 321, 372, 376, 411, 458, 475, 508, 575, 606, 690], "highest_polar_longitudinal_frequency_cm-1": 820}, "ground_state": {"method": "r²SCAN+U", "program": "dft", "energy_above_hull_meV_per_atom": 29, "magnetic_order": "antiferromagnetic"}, "notes_on_the_results": {"notes": ["Of the 9.57 that the ions add to the mean permittivity, 2.00 comes from the vibration at 385 cm⁻¹ (kinetic energy 62% O and 38% V), 1.45 from that at 419 cm⁻¹ (84% O and 16% V) and 1.41 from that at 509 cm⁻¹ (75% O and 25% V). The lowest vibration that adds 0.1 or more is at 160 cm⁻¹ (88% V and 12% O), and adds 0.93. The polar vibrations' mean frequency, weighted by what each adds and taken over inverse squares, is 324 cm⁻¹.", "The lowest optical vibration's kinetic energy is 88% V and 12% O, and the highest one's 93% O.", "Where the gap without exact exchange is narrow or closed, as it is here, HSE06's electronic permittivity can be far off.", "The structure's symmetry forbids piezoelectricity.", "For comparison, the crystal was relaxed again and calculated wholly in PBEsol, with a U of 2.4 eV on V. Its volume there is 1.2% smaller. Its gap on the k-mesh is then 1.06 eV. That gives a mean electronic permittivity of 7.92 and a static one of 18.0, with the lowest vibration at 115 cm⁻¹. That relaxation, and any run in PBEsol with phonons or Berry phases, count in this record's times, but not in its values.", "The remaining notes are on the crystal's structure and ground state.", "The crystal's relaxation began in space group C2/m with 10 atoms in the primitive cell, and didn't keep that symmetry.", "The crystal lies 29 meV per atom above another structure of this formula, a measured one (COD 1532125) in space group C2/c.", "Against the structure on which the magnetic orders were first compared, the lowest one's relaxation strains the crystal by up to 2.9% and shifts atoms by up to 0.06 Å."]}, "run_times": {"this_property": ["r²SCAN+U finite-difference Γ-point phonons with their ground state (20 atoms, 120 k-points, spin-polarised): 27 min on 16 vCPUs (Intel Xeon).", "r²SCAN+U single point with Berry-phase polarisation, 31 runs (20 atoms, 294 k-points, spin-polarised): 54 s to 3.8 min each on 16 vCPUs, summing to 66 min.", "HSE06 single point (20 atoms, 45 k-points, spin-polarised): 13 min on 16 vCPUs (Intel Xeon).", "HSE06 DFPT permittivity and Born charges with their ground state (20 atoms, 45 k-points, further k-points of its own for the field's response, spin-polarised): 8.8 min on 32 vCPUs (Intel Xeon).", "PBEsol+U single point, 4 runs (20 atoms, spin-polarised): from 10 s to 22 s (both of those: 48 k-points) on 4 vCPUs (Intel Xeon), summing to 59 s.", "PBEsol+U single point (20 atoms, 210 k-points, spin-polarised): 36 s on 16 vCPUs (Intel Xeon).", "PBEsol+U search for the lowest filling of the orbitals, 2 runs (20 atoms, 12 k-points, spin-polarised, light settings): 9 to 60 s each on 4 vCPUs (Intel Xeon).", "PBEsol+U relaxation (20 atoms, 48 k-points, spin-polarised, 10 steps): 22 s on 16 vCPUs (Intel Xeon).", "PBEsol+U single point with band energies, 3 runs (20 atoms, 210 k-points, spin-polarised): from 17 s (bands at 15 k-points) to 34 s (bands at 186 k-points) on 16 vCPUs (Intel Xeon), summing to 77 s.", "PBEsol+U DFPT Γ-point phonons, permittivity and Born charges with their ground state (20 atoms, 120 k-points, further k-points of its own for the field's response, spin-polarised): 5.6 min on 16 vCPUs (Intel Xeon).", "Together these used 35 vCPU-hours."]}}